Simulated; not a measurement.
{"formula": "BaZnP2O7", "space_group": "P-1", "property": "relaxed structure and ground state", "method": {"name": "revPBE+D3", "program": "dft", "in_general": "The crystal is relaxed with density functional theory in a plane-wave PAW code, using revPBE+D3, with spin. That is revPBE, a GGA functional, with the D3(BJ) correction for dispersion forces. DFT starts from a learned potential's guess (PET-MAD or PET-OMat) where that lies near the starting structure, and from the starting structure too where the guess goes far. A few collinear magnetic orders are tried wherever a moment survives, and the relaxation keeps the starting symmetry unless such an order lowers it. All this is at 0 K, for perfectly ordered crystals, without zero-point energy, spin–orbit coupling or a Hubbard U."}, "values": {"volume_Å3_per_atom": 13.13, "density_g_per_cm3": 4.33, "formation_energy_eV_per_atom": -2.343, "band_gap_eV": 4.59, "least_direct_gap_eV": 4.59, "magnetic_order": "none"}, "structure": {"cell": {"a": 5.36, "b": 7.275, "c": 7.617, "alpha": 102.5, "beta": 92.13, "gamma": 94.02}, "sites": [["Ba", "2i", 0.2084, 0.274, 0.43], ["Zn", "2i", 0.206, 0.114, 0.895], ["P", "2i", 0.293, 0.7698, 0.2884], ["P", "2i", 0.2929, 0.6821, 0.9013], ["O", "2i", 0.0613, 0.8875, 0.3], ["O", "2i", 0.1063, 0.8393, 0.9045], ["O", "2i", 0.2186, 0.5084, 0.7577], ["O", "2i", 0.269, 0.6213, 0.0942], ["O", "2i", 0.2921, 0.6532, 0.4324], ["O", "2i", 0.4352, 0.2334, 0.1041], ["O", "2i", 0.4635, 0.1019, 0.701]], "relaxed_in": "revPBE+D3", "starting_structure": "a measured one from the Crystallography Open Database", "before_relaxation": {"space_group": "P-1", "cell": {"a": 5.316, "b": 7.309, "c": 7.579, "alpha": 102.68, "beta": 92.13, "gamma": 94.08}, "sites": [["Ba", "2i", 0.2067, 0.2754, 0.4304], ["Zn", "2i", 0.204, 0.1113, 0.8931], ["P", "2i", 0.2926, 0.7691, 0.2865], ["P", "2i", 0.2939, 0.6866, 0.9006], ["O", "2i", 0.0631, 0.8865, 0.2984], ["O", "2i", 0.1105, 0.8422, 0.9039], ["O", "2i", 0.219, 0.516, 0.7547], ["O", "2i", 0.2679, 0.6269, 0.0913], ["O", "2i", 0.2895, 0.652, 0.4279], ["O", "2i", 0.4336, 0.2314, 0.1021], ["O", "2i", 0.4628, 0.107, 0.7022]]}}, "measured": ["Measured at an unlisted temperature: a = 5.316 Å, b = 7.309 Å, c = 7.579 Å, α = 102.68°, β = 92.13° and γ = 94.08° (Zhurnal Neorganicheskoi Khimii 36, 847, 1991; COD 1535769). The relaxed volume is 0.9% larger. In the measured cell, the relaxed fractional coordinates put every atom within 0.07 Å of its measured place."], "notes_on_the_results": {"notes": ["Relaxed BaZnP₂O₇: space group P-1, 22 atoms in the primitive cell, 13.13 Å³ per atom, 4.33 g/cm³", "Neighbours: Ba has 11 O at 2.70 to 3.34 Å [1 more O at 3.82 Å]. Zn has 5 O (4 at 1.98 to 2.05 and 1 at 2.30 Å) [distorted ZnO₅ square pyramid]. P1 and P2 have 4 O at 1.50 to 1.63 Å. O1 has 1 P at 1.55 Å, 1 Zn at 2.02 Å (P–O–Zn 128°) and 2 Ba at 2.82 and 2.95 Å. O2 has 1 P at 1.57 Å, 2 Zn at 2.05 and 2.30 Å and 1 Ba at 2.93 Å. O3 has 1 P at 1.50 Å and 2 Ba at 2.70 and 3.32 Å. O4 has 2 P at 1.63 Å (124° apart). O5 has 1 P at 1.52 Å and 3 Ba (1 at 2.76, 1 at 2.81 and 1 at 2.96 Å). O6 has 1 P at 1.55 Å, 1 Zn at 1.98 Å (P–O–Zn 127°) and 1 Ba at 2.77 Å. O7 has 1 P at 1.54 Å, 1 Zn at 2.05 Å (P–O–Zn 127°) and 2 Ba at 2.97 and 3.34 Å. The shortest Zn–Zn distance is 3.33 Å, Ba–P 3.44 Å and Ba–Zn 3.84 Å.", "Formation energy: −2.343 eV per atom, from bcc Ba (space group Im-3m), hcp Zn (space group P6_3/mmc), black P (space group Cmce; measured enthalpies usually start from red P or else from white P, which lies higher) and O₂ molecules.", "Magnetism: no moments survive from a start with parallel spins.", "Band gap (revPBE+D3): 4.59 eV, direct, at Γ."]}, "run_times": {"this_calculation": ["The learned potential PET-MAD, first guess at the structure, which DFT may not use (22 atoms): 26 s on 4 vCPUs (Intel Xeon).", "revPBE+D3 single point (22 atoms, 36 k-points, spin-polarised): 27 s on 4 vCPUs (AMD EPYC).", "revPBE+D3 single point (22 atoms, 140 k-points): 45 s on 16 vCPUs (AMD EPYC).", "revPBE+D3 relaxation (22 atoms, 36 k-points, 8 steps): 12 s on 16 vCPUs (AMD EPYC).", "revPBE+D3 single point with band energies (22 atoms, 36 k-points, bands at 100 k-points): 10 s on 16 vCPUs (AMD EPYC).", "revPBE+D3 single point with band energies (22 atoms, 36 k-points, bands at 7 k-points): 6 s on 4 vCPUs (AMD EPYC).", "s-dftd3, D3 dispersion energies at several volumes (22 atoms): 1 s on 4 vCPUs (Intel Xeon).", "Together these used 22 vCPU-minutes."]}}